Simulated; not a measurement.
{"step": "Ru(chd)(CO)3* + O* → Ru(CO)3* + cyclo[CH(O)CH2CH2CHCHCH]*", "abbreviations": {"chd": "1,3-cyclohexadiene, C6H8"}, "face": "Ru(10-11)", "about": "Part of a network of reactions for the thermal atomic layer deposition of Ru on itself. The slab was cut from the crystal at rev-vdW-DF2's lattice (a = 2.711, c = 4.276 Å), and is 6.5 Å thick, with its lowest 50% of atoms held. In rev-vdW-DF2 its surface energy is 10% above that of the lowest face that was tried, (0001). In rev-vdW-DF2's tests of this slab with Cl, CO and an adatom, a finer k-mesh than the energies' moved an energy of adsorption by up to 0.02 eV (1.0%), a wider cell (where the site was the same) by 0.008 eV (0.4%), and more held layers by 0.09 eV (4.8%), where the percentages are of those energies' mean size.", "method": "Plane-wave PAW DFT in our DFT code. rev-vdW-DF2 made the structures and vibrations, from starts that learned potentials proposed, and r²SCAN+rVV10, optB88-vdW and RPBE are single points on those structures. optB88-vdW is close kin to rev-vdW-DF2, so their agreement shows little, and RPBE has no dispersion, so it binds large fragments too weakly. A star marks what is adsorbed. Each fragment is alone in its cell on a clean face, where a film that grows is crowded and rough. Energies are electronic, with no zero-point energy unless they say so. The slab is Ru96, with its lowest 48 atoms held, in a cell of 1.59 nm² by 25 Å, with a dipole correction. Its k-mesh is 2×2 shifted for structures and 2×2 shifted for energies, which are extrapolated from a Gaussian smearing of 0.2 eV. Each energy had a search for lower electronic states. rev-vdW-DF2's also tested for a magnet, and the other methods have spin only where it found one. Wavenumbers are with the slab held still, so by the reduced mass the stretch of a bond to one of its atoms is too low, by up to about half where that atom is much the lighter. Reactants and products are each at their lowest found, and apart, from runs that aren't among those timed here. For a metal complex that any cycle doses, a whole silane, H2, O2, O3 and N2O, that is only among the forms in which it lands from the gas. Atoms count as bonded within 1.22 times the sum of their covalent radii plus 0.1 Å, and hollows of different stacking aren't told apart.", "search": "The learned potential PET-MAD began 64 scans, and refined the lowest. Another learned potential climbed from 32 copies of the lowest tops. DFT tried 2 of the lowest paths, and a lower one may exist. Moves between sites and conformers are taken to be faster than the step. One calculator jumped between all these structures, which is the likely cause of any warning on its trajectory's energy.", "known_errors": ["Against 15 barriers of small molecules on Ru, Rh, Ir and NiAl, derived from measurements (three are those of functionals that match molecular beams, one of them RPBE), the mean absolute error was 0.41 eV (46% of the mean size) in rev-vdW-DF2, 0.50 (55%) in r²SCAN+rVV10, 0.35 (39%) in optB88-vdW and 0.16 (18%) in RPBE. On average rev-vdW-DF2 put the 7 from the gas 0.56 eV (77%) too low, the 5 splittings on the surface 0.29 eV (31%) too low and the 3 recombinations 0.28 eV (22%) too high. In rev-vdW-DF2, 29 differences between them of over 0.2 eV (0.87 on average) were 58% off, and 86% had the right sign. So rev-vdW-DF2 missed our pass mark (0.2 eV and 25%, with differences under 50% off and 85% right in sign). RPBE met it. Trends between faces are barely tested. No measured case had a halogen, a precursor or a large ligand, or was on Mo or a silicide.", "In all 26 whole reactions that were checked against tabulated enthalpies (of metal halides, carbonyls and RuO₄), all four methods put the way from the gaseous precursor to the film too far uphill, by a mean 1.6 to 1.9 eV a molecule (47% to 57% of the mean size). Their spread doesn't show this error, and how it's shared among the steps is unknown.", "A random 162 steps were searched again on PET-MAD alone, about three times as hard and from another seed. In rev-vdW-DF2 its top was over 0.1 eV lower (about 14% of a typical barrier) in 24, and that much higher in 11. Only 10 of the lower ones were converged saddles that lead to the products, and those were at most 0.5 eV lower.", "As a test of the program alone, VASP made r²SCAN+rVV10 single points on the same structures for 1099 steps of smaller fragments without spin. Its barriers differed from our DFT code's by a mean 0.004 eV (0.6% of their mean size), and by at most 0.03."], "outcome": "On the lowest proposed path DFT couldn't converge this step's saddle, so the barrier is only an estimate, which may be too high or too low. The top is no stationary point: DFT relaxed it with its reacting coordinates held where PET-MAD's path was highest, and with springs on any other bond within the adsorbate that was about to part. ", "reaction_energy_eV": {"rev-vdW-DF2": 0.61, "r²SCAN+rVV10": 0.67, "optB88-vdW": 0.55, "RPBE": 0.52, "range": "0.15 eV, 26% of their mean size (0.12 eV without RPBE)", "signs": "agree"}, "in_rev-vdW-DF2": {"apart": {"Ru(chd)(CO)3*": "Ru to 4 Ru; C to 1 Ru; C to 2 Ru (×3); H to 1 Ru; O to 1 Ru; O to 2 Ru", "O*": "O to 3 Ru", "Ru(CO)3*": "Ru to 4 Ru; C to 4 Ru; C to 2 Ru; O to 2 Ru", "cyclo[CH(O)CH2CH2CHCHCH]*": "O to 2 Ru; C to 2 Ru; H to 1 Ru; C to 1 Ru (×2)"}, "at_the_top": {"bonds_to_the_slab_Å": {"Ru1–Ru(s)": [2.52, 2.63, 2.73, 2.9], "C2–Ru(s)": [2.24], "C4–Ru(s)": [2.26], "C6–Ru(s)": [2.11], "H10–Ru(s)": [1.9], "C14–Ru(s)": [2.2], "C16–Ru(s)": [2.01, 2.11], "O17–Ru(s)": [2.2, 2.28], "C18–Ru(s)": [2.06], "O22–Ru(s)": [1.93, 2.08, 2.14]}, "own_bonds_Å": {"C2–C4": 1.42, "C4–C6": 1.48, "C6–C8": 1.58, "C8–H10": 1.16, "C8–C11": 1.53, "C2–C14": 1.47, "C11–C14": 1.52, "Ru1–C16": 2.1, "C16–O17": 1.3, "Ru1–C18": 2.08, "C18–O19": 1.18, "Ru1–C20": 1.88, "C20–O21": 1.16}, "bader_charge_e": -1.91, "bader_charges_e": {"Ru1": 0.45, "C2": -0.11, "C4": -0.1, "C6": -0.02, "C8": -0.01, "C11": 0.05, "C14": -0.13, "C16": 0.25, "O17": -1.05, "C18": 0.72, "O19": -1.09, "C20": 0.92, "O21": -1.1, "O22": -0.8}, "work_function_eV": {"clean": 5.2, "with_it": 4.99}, "d_band_centre_of_the_bonded_atoms_when_clean_eV": -1.38, "largest_move_of_a_slab_atom_Å": 0.14, "wavenumbers_cm-1": "22 38 45 57 101 104 119 120 173 182 210 219 226 244 267 284 325 347 350 367 392 396 397 419 460 476 479 506 527 528 571 613 692 742 773 833 839 874 885 944 969 1005 1033 1055 1086 1161 1176 1177 1201 1282 1290 1324 1341 1398 1409 1426 1776 1969 2298 2862 2895 2929 2955 2987 3016 3034"}}, "notes": ["Whatever has over nine atoms other than H is in a wider cell than the rest. Each energy is taken against its own cell's clean slab."], "notes_on_the_results": {"doubts": ["Ru(CO)3* has a ligand that touches its Ru only by another atom than the usual C, which is 2.82 Å away."]}, "run_times": ["a search for a fragment's poses with the learned potential PET-MAD (117 atoms): 1,388 s on 16 vCPUs (Intel Xeon).", "a search for a step's saddles with the learned potential PET-MAD (118 atoms): 4,121 s on 16 vCPUs (AMD EPYC).", "rev-vdW-DF2 search for a saddle and its ends in our DFT code, with the learned potential PET-MAD choosing the steps (118 atoms): 14,585 s on 16 vCPUs (Intel Xeon).", "rev-vdW-DF2 relaxation of a slab in our DFT code (96 atoms): 107 s on 16 vCPUs (Intel Xeon).", "rev-vdW-DF2 single point on a slab in our DFT code, with a search for lower electronic states, 3 runs (96 to 118 atoms): 45 to 831 s each on 16 vCPUs (AMD EPYC, Intel Xeon).", "r²SCAN+rVV10 single point on a slab in our DFT code, with a search for lower electronic states, 2 runs (96 to 118 atoms): 422 to 497 s each on 16 vCPUs (Intel Xeon).", "optB88-vdW single point on a slab in our DFT code, with a search for lower electronic states, 2 runs (96 to 118 atoms): 58 to 82 s each on 16 vCPUs (AMD EPYC).", "RPBE single point on a slab in our DFT code, with a search for lower electronic states, 2 runs (96 to 118 atoms): 39 to 123 s each on 16 vCPUs (AMD EPYC, Intel Xeon).", "searches for saddles and their ends with a learned potential, and not DFT (118 atoms): 34 s on one shared H100.", "rev-vdW-DF2 force constants of an adsorbate by finite differences in our DFT code, 4 runs (118 atoms): 1,100 to 5,806 s each on 16 vCPUs (AMD EPYC, Intel Xeon)."]}